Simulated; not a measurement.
{"formula": "TmNi4In", "space_group": "F-43m", "property": "optical response and colour of a metal", "method": {"name": "r²SCAN", "program": "our DFT code", "known_error": "In our tests on 21 metals, its reflectance near 633 nm missed the measured one by 4 percentage points in the median, but by 19 to 28 in copper, TiN and AuAl₂, and in an earlier test by 38 in VN."}, "notes": ["The spectrum is that of independent particles, without local fields or spin–orbit coupling. The free electrons' damping isn't calculated, but taken as 0.1 eV. The transitions between bands are smeared by 0.1 eV, and their lifetimes, which would smooth peaks and dips, are left out.", "A reflectance is a flat surface's at normal incidence, and the colour is that of its mirror reflection in daylight. They and ε are means over polarisations. The film is free-standing and has that mean ε, and the sunlight is AM1.5G. The sphere is far smaller than the wavelength, and a value for a range is a mean over photon energy.", "The 4f electrons of Tm are held in the core, so every transition from or to them is missing.", "The lowest plasmon is taken as the first energy at which ε₁ rises through zero with an ε₂ under 2, or under 5 if that zero is sharp. The strongest peak of energy loss can lie far higher. Over 8 eV ε₁ often grazes zero, so the plasmon can be many eV wide, and another zero could have counted. Its energy hasn't been tested against measurement.", "The remaining notes are on the crystal's structure and ground state.", "Tm is calculated as trivalent, with its 4f electrons held in the core, so their moment and levels are left out. Its PAW file is pslibrary's, regenerated with an added f projector that was set by agreement with VASP."], "values": {"unscreened_plasma_energy_of_free_electrons_eV": 3.47, "lowest_plasmon_eV": 14.36, "interband_onset_eV": null, "reflectance_percent": {"450 nm": 46, "550 nm": 49, "633 nm": 60, "650 nm": 63}, "permittivity_at_633_nm": {"ε1": -6.8, "ε2": 12}, "interband_ε2": {"0.5 eV": 121, "0.75 eV": 57, "1 eV": 53, "1.25 eV": 37, "1.5 eV": 29, "2 eV": 11, "3 eV": 9.8, "5 eV": 8.0}, "plasmonic_quality_−ε1/ε2_at_633_nm": 0.56, "colour_CIELAB": {"L*": 76, "a*": 4, "b*": 4, "C*": 6}, "sunlight_absorbed_by_an_opaque_piece_percent": 39, "daylight_through_a_10_nm_film_percent": 34, "absorption_of_a_small_sphere_in_water_um2_per_um3": {"400 to 700 nm": 21, "700 to 1350 nm": 4.2}, "mean_interband_ε2_from_800_to_2500_nm": 52}, "structure": {"cell": {"a": 6.934}, "sites": [["Tm", "4a", 0, 0, 0], ["Ni", "16e", 0.6241, 0.6241, 0.6241], ["In", "4c", 0.25, 0.25, 0.25]], "relaxed_in": "r²SCAN", "starting_structure": "a measured one from the Crystallography Open Database"}, "ground_state": {"method": "r²SCAN", "program": "our DFT code", "energy_above_hull_meV_per_atom": 0, "magnetic_order_without_4f_moments": "none"}, "notes_on_the_results": {"notes": ["The mean ε₁ first rises through zero at 0.30 eV, but with an ε₂ of 101 that is too damped to count as a plasmon. The lowest zero that is sharp, or has little loss, is the plasmon at 14.36 eV.", "Up to 8 eV, the mean ε₂ of the transitions between bands has local peaks of 127 at 0.5 eV and 16 at 4.0 eV. It is already over 1 at 0.3 eV, the lowest energy that is looked at, so no onset is given. A clear window, in which it stays under 1 just above the plasmon, is looked for only where the plasmon lies under 5 eV.", "Between 0.5 and 5 eV, a small sphere of it in water absorbs with its most prominent peak at 3.08 eV, where its cross-section for each volume is 29 μm² per μm³ and ε is 0.61 + 9.4i. By 5 eV that cross-section has risen further, to 62. The sphere's plasmon needs ε₁ near −3.5 and a small ε₂."]}, "run_times": {"this_property": ["Our DFT code, r²SCAN single point with independent-particle optics (6 atoms, 9×9×9 k-mesh, 52 empty bands): 1.7 min on 4 vCPUs (AMD EPYC)."]}}